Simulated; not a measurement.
{"material": "amorphous SiO₂/largely crystalline HfO₂ with an oxide layer of 75% Ce and 25% Sr", "family": "dipole layers between amorphous silica and largely crystalline hafnia", "design": {"dopant": "Sr", "codopant": "Ce", "share": 75}, "added_cations_1e14_per_cm2": {"Ce": 5.44, "Sr": 1.81}, "method": "Learned potentials made this structure. NEP89 quenched the two films, and PET-MAD relaxed them, and then, with every mass set to 25 u, melted the middle of the stack at 5000 K, held it at 3200 K for 4.5 ps, cooled it to 1400 K in 9 ps and then to 100 K, and relaxed it. r²SCAN at 500 eV (PAW, Γ point, dipole correction) then relaxed it for up to 12 steps, towards 0.12 eV/Å. Atoms tagged 0 stayed where the potentials put them, and those tagged 2 moved as one body. The undoped stacks' and crystalline oxides' values were calculated beforehand in the DFT code, with the same PAW files. A threshold shift is the vacuum step of a blank, which is the same stack with a layer of HfO₂, less this stack's.", "check_against_measurements": "This method missed its check: for six elements, differences between mean shifts were 0.32 V off, where 0.25 was allowed and predicting no change gives 0.44. That supports a large change's direction, and not its size. The other quantities are unchecked. No measured shift was compared for Ce. Measured with Sr alone, in other stacks: the most negative of five caps of unknown dose (Kirsch et al., Applied Physics Letters, 2008), whose shifts were 0.25 to 0.6 V in size (Sivasubramani et al., VLSI Symposium 2007).", "limits": "There is no silicon channel, gate metal or fixed charge, and the layer was put at the interface by hand. The potentials have no explicit long-range electrostatics. PET-MAD's energies favour large dipoles more than r²SCAN's do, so it probably exaggerates differences between layers. The slab's free faces can set its gap. The melt's height is fixed by an assumed volume for each oxide, which the added thickness mostly repeats.", "note": "This is one small glass. Its step scatters from glass to glass by 0.6 to 1.2 V, depending on the layer, so only the mean of many is a prediction. A state's shares are as the DFT code divides it among the atoms, and another division would give other shares.", "zero_of_the_shifts": "The blank only adds HfO₂ to HfO₂, which should shift nothing, yet its vacuum step lies 0.26 ± 0.05 V from that of the stack with no layer, for an unknown cause. So the zero of these shifts is unsure by about that much, and those from the blank were mostly more negative than the measured ones.", "threshold_shift_of_all_cells_V": {"mean": -0.599, "standard_error": 0.063, "cells": 122, "mean_from_the_stack_with_no_layer": -0.347}, "r2SCAN": {"vacuum_step_hafnia_less_silica_eV": -1.388, "slab_gap_eV": 1.628, "highest_filled_state_shares": {"O": 0.94, "Si": 0.0, "Hf": 0.02, "Ce": 0.03, "Sr": 0.0}, "lowest_empty_state_shares": {"O": 0.03, "Si": 0.0, "Hf": 0.0, "Ce": 0.97, "Sr": 0.0}, "threshold_shift_V": -0.23, "largest_force_left_eV_per_angstrom": 0.396, "dopants": {"Ce": {"effective_coordination_number": 5.45, "oxygen_bond_angstrom": 2.233, "share_of_its_oxygens_on_Si": 0.16, "share_of_its_oxygens_on_Hf": 0.76}, "Sr": {"effective_coordination_number": 5.41, "oxygen_bond_angstrom": 2.531, "share_of_its_oxygens_on_Si": 0.17, "share_of_its_oxygens_on_Hf": 0.75}}, "Si_O_Si_bridges": 44, "oxygens_on_one_Si": 8, "O_O_bonds": 0}, "structure_from_the_learned_potentials": {"cell_angstrom": [10.5, 10.5, 29.0], "elements": "O O O O Si O Si O O O O O Si O O Si Si Si O Si Si O O O Si O Si O O Si O O O Si O O O O O Si Si O O Si O O O O O Si Si O O O O O O Si Si O Si O O O Si Si O O Si O O Si O O Hf Hf O O O O O O O O O Hf Hf O Hf O Hf Hf Hf Hf O O Hf O Hf O O O O O O O O Hf Hf O Hf Hf Hf O O O Hf O O O O O O Hf O Hf O O O O O O Hf Hf O O O Hf O O O O Hf Hf O Ce O O O Ce Sr O O O O Ce O Ce O O Ce O Ce O O Sr", "tags": "1011000011011110101110010000111011011111000100010111010000001110010100101121121211222112121112222122121112122222112222212112111112122121111222121111111111111111111111", "positions_angstrom": [[0.194, 2.837, 11.362], [8.443, 6.073, 7.595], [5.504, 3.072, 10.789], [5.12, 0.321, 11.406], [9.724, 2.888, 8.077], [2.887, 0.908, 7.781], [4.263, 3.494, 6.749], [10.034, 6.24, 5.586], [0.922, 8.898, 9.847], [0.477, 5.97, 11.78], [4.219, 4.968, 6.082], [8.987, 6.392, 10.199], [3.734, 1.694, 8.9], [5.149, 5.753, 9.846], [5.226, 1.859, 20.224], [7.697, 0.242, 5.606], [2.104, 5.946, 11.821], [8.454, 5.959, 5.962], [4.1, 2.28, 12.976], [2.163, 8.394, 13.628], [6.08, 4.586, 10.51], [3.634, 6.554, 7.944], [2.22, 6.694, 5.78], [8.408, 1.632, 11.998], [1.938, 1.7, 6.695], [7.77, 4.581, 5.372], [6.352, 8.117, 5.866], [4.83, 7.526, 5.722], [8.569, 6.243, 12.879], [5.273, 9.952, 10.012], [7.403, 4.477, 9.538], [3.028, 2.708, 5.993], [8.931, 8.836, 8.746], [8.712, 5.332, 9.018], [8.655, 2.882, 6.889], [9.228, 1.948, 9.329], [1.648, 9.286, 12.364], [2.458, 6.845, 13.148], [3.249, 1.838, 10.453], [9.604, 1.729, 10.906], [7.491, 9.409, 8.25], [9.236, 10.458, 5.163], [0.541, 7.594, 7.68], [0.414, 9.343, 11.329], [6.641, 9.567, 5.134], [3.904, 3.24, 8.341], [10.012, 4.357, 8.711], [6.822, 9.659, 9.693], [6.643, 8.289, 7.449], [4.034, 6.898, 9.508], [4.562, 1.892, 11.482], [3.625, 8.884, 14.102], [7.672, 0.173, 7.241], [10.355, 0.298, 11.064], [0.144, 10.117, 7.448], [0.609, 8.67, 5.279], [5.844, 3.1, 6.578], [0.024, 8.908, 8.528], [0.727, 7.261, 6.08], [7.322, 1.73, 5.054], [9.555, 6.717, 11.68], [2.446, 1.905, 19.858], [2.769, 6.601, 10.492], [1.306, 0.767, 5.523], [0.179, 10.134, 5.817], [6.998, 5.97, 13.244], [0.671, 2.4, 7.496], [9.764, 8.318, 11.835], [3.73, 6.478, 6.346], [7.495, 7.1, 5.32], [4.962, 0.629, 8.92], [7.357, 3.101, 5.961], [7.819, 1.771, 19.76], [10.477, 1.846, 20.243], [7.569, 7.159, 23.518], [9.314, 1.918, 18.378], [2.642, 0.006, 17.944], [8.716, 1.909, 23.945], [1.2, 8.336, 14.909], [9.043, 3.66, 22.132], [2.728, 7.164, 18.059], [10.47, 8.929, 20.307], [3.466, 5.405, 23.943], [1.069, 3.656, 21.94], [1.03, 8.908, 23.898], [1.36, 0.149, 19.781], [8.841, 1.418, 13.93], [8.718, 8.907, 23.946], [3.931, 5.502, 18.59], [6.317, 3.661, 21.933], [4.045, 8.887, 18.407], [1.347, 3.694, 19.807], [1.403, 7.212, 19.804], [7.569, 3.659, 23.519], [3.472, 8.912, 23.942], [6.276, 8.91, 23.887], [4.908, 8.911, 22.412], [5.23, 7.125, 18.344], [10.16, 8.909, 22.423], [3.471, 1.909, 23.942], [5.166, 5.468, 20.273], [3.788, 3.659, 22.125], [7.855, 10.373, 18.021], [5.149, 8.92, 16.404], [9.245, 1.809, 16.364], [3.792, 7.16, 22.132], [10.46, 3.633, 18.39], [4.908, 1.911, 22.412], [7.572, 0.158, 23.519], [1.027, 1.91, 23.9], [10.16, 1.91, 22.424], [2.322, 3.658, 23.522], [6.562, 0.148, 19.808], [8.015, 10.248, 14.804], [9.041, 7.162, 22.127], [6.271, 5.41, 23.89], [2.322, 7.159, 23.523], [6.318, 7.158, 21.931], [1.07, 7.162, 21.939], [2.51, 5.481, 20.069], [3.791, 0.162, 22.126], [10.487, 5.462, 20.227], [2.532, 8.928, 19.936], [2.326, 0.158, 23.524], [9.649, 5.468, 16.485], [6.6, 7.167, 19.813], [7.073, 2.232, 14.832], [8.041, 3.772, 17.945], [10.442, 0.07, 18.279], [1.024, 5.413, 23.891], [2.498, 3.576, 14.898], [8.714, 5.412, 23.942], [4.905, 5.408, 22.414], [4.829, 7.598, 14.978], [6.276, 1.912, 23.886], [5.186, 8.932, 20.178], [7.791, 5.476, 19.999], [9.278, 5.533, 18.515], [7.739, 8.93, 20.182], [9.044, 0.159, 22.133], [1.07, 0.158, 21.943], [6.319, 0.158, 21.933], [9.131, 8.879, 18.739], [10.156, 5.412, 22.418], [4.062, 5.898, 15.637], [4.578, 3.612, 14.781], [0.364, 1.068, 13.904], [2.57, 4.462, 12.153], [4.667, 1.878, 16.108], [3.859, 1.994, 18.156], [1.5, 6.076, 15.943], [5.274, 0.173, 18.242], [5.171, 3.907, 18.067], [0.042, 7.291, 18.303], [9.652, 3.37, 14.076], [8.443, 3.964, 15.665], [6.747, 5.014, 14.543], [6.559, 0.328, 16.093], [2.612, 3.914, 18.113], [6.219, 7.338, 13.6], [6.619, 3.66, 19.712], [8.017, 7.241, 18.259], [1.424, 2.816, 13.071], [6.398, 5.162, 11.983], [4.494, 8.487, 9.816], [0.914, 10.471, 15.99]]}, "structure_after_r2SCAN": {"cell_angstrom": [10.5, 10.5, 29.0], "elements": "O O O O Si O Si O O O O O Si O O Si Si Si O Si Si O O O Si O Si O O Si O O O Si O O O O O Si Si O O Si O O O O O Si Si O O O O O O Si Si O Si O O O Si Si O O Si O O Si O O Hf Hf O O O O O O O O O Hf Hf O Hf O Hf Hf Hf Hf O O Hf O Hf O O O O O O O O Hf Hf O Hf Hf Hf O O O Hf O O O O O O Hf O Hf O O O O O O Hf Hf O O O Hf O O O O Hf Hf O Ce O O O Ce Sr O O O O Ce O Ce O O Ce O Ce O O Sr", "tags": "1011000011011110101110010000111011011111000100010111010000001110010100101121121211222112121112222122121112122222112222212112111112122121111222121111111111111111111111", "positions_angstrom": [[0.604, 2.639, 11.007], [8.443, 6.073, 7.595], [5.591, 3.188, 10.779], [5.232, 0.412, 11.378], [9.724, 2.888, 8.077], [2.887, 0.908, 7.781], [4.263, 3.494, 6.749], [10.034, 6.24, 5.586], [0.982, 9.061, 9.786], [0.77, 5.696, 11.722], [4.219, 4.968, 6.082], [9.278, 6.437, 10.158], [3.747, 1.704, 8.88], [5.192, 5.865, 9.854], [5.946, 2.577, 19.833], [7.697, 0.242, 5.606], [2.356, 6.152, 11.826], [8.454, 5.959, 5.962], [4.192, 2.386, 12.909], [2.511, 8.766, 13.442], [6.123, 4.718, 10.537], [3.634, 6.554, 7.944], [2.22, 6.694, 5.78], [8.691, 2.064, 11.955], [1.938, 1.7, 6.695], [7.77, 4.581, 5.372], [6.352, 8.117, 5.866], [4.83, 7.526, 5.722], [8.824, 6.148, 12.764], [5.335, 10.026, 9.989], [7.476, 4.634, 9.63], [3.028, 2.708, 5.993], [8.93, 8.81, 8.74], [8.79, 5.393, 9.02], [8.655, 2.882, 6.889], [9.256, 1.893, 9.283], [1.928, 9.6, 12.173], [2.339, 7.141, 13.127], [3.34, 1.897, 10.45], [9.773, 1.741, 10.819], [7.491, 9.409, 8.25], [9.236, 10.458, 5.163], [0.541, 7.594, 7.68], [0.572, 9.417, 11.309], [6.641, 9.567, 5.134], [3.904, 3.24, 8.341], [10.012, 4.357, 8.711], [6.875, 9.708, 9.7], [6.643, 8.289, 7.449], [4.092, 7.004, 9.458], [4.675, 1.974, 11.437], [4.119, 8.958, 13.576], [7.672, 0.173, 7.241], [10.132, 0.192, 11.203], [0.144, 10.117, 7.448], [0.609, 8.67, 5.279], [5.844, 3.1, 6.578], [0.024, 8.908, 8.528], [0.727, 7.261, 6.08], [7.322, 1.73, 5.054], [9.907, 6.596, 11.634], [3.138, 2.659, 19.531], [2.822, 6.843, 10.458], [1.306, 0.767, 5.523], [0.179, 10.134, 5.817], [7.238, 6.172, 13.132], [0.671, 2.4, 7.496], [10.271, 8.141, 11.918], [3.73, 6.478, 6.346], [7.495, 7.1, 5.32], [5.005, 0.681, 8.886], [7.357, 3.101, 5.961], [8.531, 2.471, 19.382], [11.182, 2.59, 19.838], [8.312, 7.894, 23.12], [10.026, 2.642, 18.016], [3.338, 0.754, 17.672], [9.46, 2.645, 23.548], [1.812, 8.994, 14.86], [9.786, 4.396, 21.735], [3.408, 7.943, 17.72], [11.179, 9.642, 19.891], [4.209, 6.141, 23.546], [1.812, 4.392, 21.542], [1.773, 9.644, 23.501], [2.057, 0.877, 19.418], [9.398, 1.773, 13.804], [9.461, 9.643, 23.548], [4.643, 6.231, 18.092], [7.06, 4.397, 21.536], [4.681, 9.604, 18.088], [2.052, 4.456, 19.408], [2.103, 7.926, 19.414], [8.312, 4.395, 23.122], [4.215, 9.648, 23.544], [7.019, 9.646, 23.489], [5.651, 9.647, 22.015], [5.954, 7.877, 17.867], [10.903, 9.645, 22.026], [4.214, 2.645, 23.544], [5.883, 6.231, 19.829], [4.531, 4.395, 21.727], [8.524, 11.068, 17.635], [5.48, 9.661, 15.983], [10.014, 2.452, 15.994], [4.536, 7.895, 21.735], [11.178, 4.383, 17.961], [5.651, 2.647, 22.015], [8.315, 0.894, 23.121], [1.77, 2.646, 23.503], [10.903, 2.646, 22.027], [3.065, 4.393, 23.125], [7.3, 0.853, 19.424], [8.499, 10.648, 14.621], [9.784, 7.898, 21.73], [7.014, 6.146, 23.492], [3.065, 7.895, 23.126], [7.062, 7.893, 21.534], [1.814, 7.898, 21.541], [3.234, 6.212, 19.628], [4.534, 0.898, 21.728], [11.196, 6.176, 19.832], [3.232, 9.655, 19.62], [3.069, 0.894, 23.127], [10.126, 6.13, 16.054], [7.29, 7.896, 19.393], [7.733, 2.668, 14.684], [8.743, 4.407, 17.576], [11.147, 0.789, 17.902], [1.767, 6.149, 23.493], [2.805, 3.995, 14.736], [9.457, 6.148, 23.545], [5.648, 6.144, 22.017], [5.337, 8.078, 14.812], [7.019, 2.648, 23.488], [5.908, 9.633, 19.798], [8.505, 6.212, 19.583], [9.936, 6.241, 18.116], [8.469, 9.642, 19.79], [9.787, 0.895, 21.736], [1.813, 0.894, 21.546], [7.062, 0.894, 21.535], [9.83, 9.59, 18.323], [10.899, 6.148, 22.021], [4.513, 6.462, 15.583], [4.767, 4.131, 14.384], [0.893, 1.416, 13.638], [3.211, 4.854, 12.206], [5.167, 2.521, 15.748], [4.557, 2.728, 17.879], [1.978, 6.645, 15.757], [5.964, 0.866, 17.879], [5.877, 4.596, 17.708], [0.731, 7.938, 17.898], [10.234, 3.765, 13.68], [9.028, 4.509, 15.305], [6.998, 5.355, 14.512], [7.02, 0.895, 15.806], [3.308, 4.619, 17.715], [6.663, 7.642, 13.388], [7.32, 4.386, 19.334], [8.697, 7.975, 17.841], [1.71, 3.176, 12.718], [6.398, 5.299, 12.039], [4.558, 8.58, 9.738], [1.805, 11.223, 15.718]]}, "run_times": ["melt and quench of 2 cells with the learned potential PET-MAD, 64 runs (166 atoms): 2,033 to 5,588 s each on 4 vCPUs (AMD EPYC, Intel Xeon).", "r²SCAN relaxation, 128 runs (166 atoms): 487 to 14,001 s each on 16 vCPUs (AMD EPYC, Intel Xeon).", "HSE06 single point, 4 runs (166 atoms): 531 to 1,068 s each on 16 vCPUs (AMD EPYC, Intel Xeon)."]}